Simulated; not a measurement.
{"material": "Cd₀.₁₂₅Mg₀.₈₇₅S/GaAs on GaAs(110)", "family": "junctions between semiconductors of different families", "design": {"substrate": "GaAs", "face": "110", "first": "Cd0.125Mg0.875S", "second": "GaAs"}, "junction": "Cd₀.₁₂₅Mg₀.₈₇₅S/GaAs on GaAs(110)", "substrate": "GaAs", "face": "110", "method": "VASP. Each layer is strained to the substrate's lattice and relaxed in r²SCAN+rVV10. Its band edges are HSE06's, plus the shift that spin–orbit coupling gives the valence edge in r²SCAN. A superlattice of the two, relaxed in r²SCAN, lines them up. An alloy's conduction edge is the centre of its lowest unfolded valley. Its valence edge comes from the centre of its cell's three top levels, split again by the standard three-band formula, with its parents' calculated splitting under this strain and the cell's own strength of spin–orbit coupling.", "check_against_measurements": {"summary": "Against 14 measured junctions between families, the barrier for holes missed by 0.38 eV on average and by up to 0.75. Ten have germanium or its tin alloy as one side, six of them from one laboratory, and all ten steps came out too large in size. Only two join a III–V to a II–VI, and both came out about 0.2 eV too small. The other two, with silicon and copper chloride, came out 0.6 eV too small, and silicon-rich layers were left out of these rules after that was seen. Ten were measured on (001), where the offset depends on the interface's make-up, and all were calculated on (110). Barriers for electrons missed by 0.34 on average, their changes were no better than predicting none, and the gaps weren't scored.", "properties": {"barrier for holes": {"bar": "missed, with values 0.38 eV off on average against a bar of 0.34, though its error in a change is 0.17 where predicting no change has 0.49", "least_change_taken_as_resolved": "0.65 eV"}}, "failed": {"barrier for electrons": "an error in a change of 0.34 eV, against a bar of 0.17 and 0.33 for predicting no change"}}, "limits": "The atoms are at rest and the interfaces abrupt. Each layer is taken as coherent and uniform, whether or not it could be grown so. This method's gaps are mostly too small, by up to about 0.3 eV in cubic III–V compounds, 0.5 in cubic II–VI ones and 0.9 in ZnO, so it can close a narrow gap that is really open. Real interfaces between families mix and dope each other, which is left out. Against the centre of the top levels in cells of 256 atoms, in r²SCAN without spin–orbit coupling, an alloy's valence edge was mostly within 0.04 eV, but up to 0.12 too low in alloys of very unlike anions, whose highest, partly localised level lay up to 0.18 above it. The small cell also mixes the valleys, so the conduction edge can lie 0.3 eV above the cell's lowest level, and is then uncertain by about 0.1.", "definition": "A barrier is the step in energy that a carrier meets in passing from the first layer into the second, as the mean of the superlattice's two interfaces. For electrons it is the second layer's conduction edge less the first's, and for holes the first layer's valence edge less the second's.", "barriers_eV": {"HSE06": {"electrons": -0.35, "holes": -2.307}, "HSE06 with spin–orbit coupling": {"electrons": -0.35, "holes": -2.401}}, "alignment_as_calculated": "of type I, with both carriers in the second layer, though its smaller barrier is near enough to zero for the method's error to change the type", "first_layer": {"material": "Cd0.125Mg0.875S", "cell": "one special quasirandom structure of 32 atoms", "unstrained_a_by_Vegards_law_A": 5.674, "mean_strain_in_plane_percent": -0.41, "strain_along_growth_axis_percent": 0.4, "mean_tensile_stress_in_plane_GPa": -0.4, "mean_bond_lengths_A": {"Cd–S": 2.531, "Mg–S": 2.443}, "band_gap_eV": {"HSE06": 4.069, "HSE06 with spin–orbit coupling": 4.055}, "HSE06_valleys_above_conduction_edge_eV": {"Γ": [0.0], "X": [0.63, 0.64, 0.62], "Δ": [0.82, 0.83, 0.81], "L": [1.77, 1.76, 1.73, 1.72]}, "splitting_of_top_two_valence_bands_from_its_parents_under_this_strain_eV": 0.025, "small_cells_own_highest_level_above_the_valence_edge_eV": 0.025, "structure_before_relaxing": {"cell_A": [[7.992, 0.0, 0.0], [0.0, 11.302, 0.0], [0.0, 0.0, 8.044]], "symbols": ["Cd", "S", "Mg", "S", "Mg", "S", "Cd", "S", "Mg", "S", "Mg", "S", "Mg", "S", "Mg", "S", "Mg", "S", "Mg", "S", "Mg", "S", "Mg", "S", "Mg", "S", "Mg", "S", "Mg", "S", "Mg", "S"], "positions_A": [[0.0, 0.0, 1.005], [0.0, 1.413, 3.016], [1.998, 2.826, 3.016], [1.998, 4.238, 1.005], [0.0, 0.0, 5.027], [0.0, 1.413, 7.038], [1.998, 2.826, 7.038], [1.998, 4.238, 5.027], [0.0, 5.651, 1.005], [0.0, 7.064, 3.016], [1.998, 8.476, 3.016], [1.998, 9.889, 1.005], [0.0, 5.651, 5.027], [0.0, 7.064, 7.038], [1.998, 8.476, 7.038], [1.998, 9.889, 5.027], [3.996, 0.0, 1.005], [3.996, 1.413, 3.016], [5.994, 2.826, 3.016], [5.994, 4.238, 1.005], [3.996, 0.0, 5.027], [3.996, 1.413, 7.038], [5.994, 2.826, 7.038], [5.994, 4.238, 5.027], [3.996, 5.651, 1.005], [3.996, 7.064, 3.016], [5.994, 8.476, 3.016], [5.994, 9.889, 1.005], [3.996, 5.651, 5.027], [3.996, 7.064, 7.038], [5.994, 8.476, 7.038], [5.994, 9.889, 5.027]]}, "structure_after_relaxing": {"cell_A": [[7.992, 0.0, 0.0], [0.0, 11.302, 0.0], [0.0, 0.0, 8.056]], "symbols": ["Cd", "S", "Mg", "S", "Mg", "S", "Cd", "S", "Mg", "S", "Mg", "S", "Mg", "S", "Mg", "S", "Mg", "S", "Mg", "S", "Mg", "S", "Mg", "S", "Mg", "S", "Mg", "S", "Mg", "S", "Mg", "S"], "positions_A": [[-0.01, -0.014, 1.016], [-0.001, 1.462, 3.078], [2.007, 2.843, 3.036], [2.0, 4.292, 1.074], [-0.003, -0.021, 5.013], [-0.056, 1.409, 6.982], [2.021, 2.847, 7.05], [2.003, 4.305, 4.978], [-0.011, 5.672, 1.02], [-0.004, 7.072, 3.023], [2.0, 8.461, 3.039], [2.053, 9.821, 1.007], [-0.009, 5.673, 5.024], [-0.002, 7.053, 7.047], [1.999, 8.456, 7.029], [1.997, 9.879, 5.033], [3.996, -0.008, 1.029], [3.997, 1.415, 3.024], [5.985, 2.853, 3.033], [5.992, 4.24, 1.007], [3.997, -0.015, 5.015], [4.063, 1.35, 7.049], [5.985, 2.856, 7.036], [5.99, 4.258, 5.033], [4.006, 5.676, 1.02], [4.001, 7.066, 3.027], [5.992, 8.463, 3.041], [5.928, 9.81, 1.011], [4.006, 5.676, 5.023], [3.995, 7.046, 7.043], [5.99, 8.458, 7.029], [5.993, 9.873, 5.03]]}}, "second_layer": {"material": "GaAs", "cell": "four atoms", "unstrained_a_by_Vegards_law_A": 5.651, "mean_strain_in_plane_percent": 0.0, "strain_along_growth_axis_percent": -0.0, "mean_tensile_stress_in_plane_GPa": -0.0, "mean_bond_lengths_A": {"Ga–As": 2.447}, "band_gap_eV": {"HSE06": 1.412, "HSE06 with spin–orbit coupling": 1.304}, "HSE06_valleys_above_conduction_edge_eV": {"Γ": [-0.0], "L": [0.35, 0.35, 0.35, 0.35], "Δ": [0.62, 0.62, 0.62], "X": [0.65, 0.65, 0.65]}, "r2SCAN_splitting_of_top_two_valence_bands_eV": 0.0, "structure_before_relaxing": {"cell_A": [[3.996, 0.0, 0.0], [0.0, 5.651, 0.0], [0.0, 0.0, 3.996]], "symbols": ["Ga", "As", "Ga", "As"], "positions_A": [[0.0, 0.0, 0.999], [0.0, 1.413, 2.997], [1.998, 2.826, 2.997], [1.998, 4.238, 0.999]]}, "structure_after_relaxing": {"cell_A": [[3.996, 0.0, 0.0], [0.0, 5.651, 0.0], [0.0, 0.0, 3.996]], "symbols": ["Ga", "As", "Ga", "As"], "positions_A": [[0.0, 0.0, 0.999], [0.0, 1.413, 2.997], [1.998, 2.826, 2.997], [1.998, 4.238, 0.999]]}}, "superlattice_before_relaxing": {"cell_A": [[7.992, 0.0, 0.0], [0.0, 11.302, 0.0], [0.0, 0.0, 32.096]], "symbols": ["Cd", "S", "Mg", "S", "Mg", "S", "Cd", "S", "Mg", "S", "Mg", "S", "Mg", "S", "Mg", "S", "Mg", "S", "Mg", "S", "Mg", "S", "Mg", "S", "Mg", "S", "Mg", "S", "Mg", "S", "Mg", "S", "Cd", "S", "Mg", "S", "Mg", "S", "Cd", "S", "Mg", "S", "Mg", "S", "Mg", "S", "Mg", "S", "Mg", "S", "Mg", "S", "Mg", "S", "Mg", "S", "Mg", "S", "Mg", "S", "Mg", "S", "Mg", "S", "Ga", "As", "Ga", "As", "Ga", "As", "Ga", "As", "Ga", "As", "Ga", "As", "Ga", "As", "Ga", "As", "Ga", "As", "Ga", "As", "Ga", "As", "Ga", "As", "Ga", "As", "Ga", "As", "Ga", "As", "Ga", "As", "Ga", "As", "Ga", "As", "Ga", "As", "Ga", "As", "Ga", "As", "Ga", "As", "Ga", "As", "Ga", "As", "Ga", "As", "Ga", "As", "Ga", "As", "Ga", "As", "Ga", "As", "Ga", "As", "Ga", "As", "Ga", "As"], "positions_A": [[7.981, 11.288, 1.016], [7.991, 1.462, 3.078], [2.007, 2.843, 3.036], [2.0, 4.292, 1.074], [7.989, 11.281, 5.013], [7.936, 1.409, 6.982], [2.021, 2.847, 7.05], [2.003, 4.305, 4.978], [7.981, 5.672, 1.02], [7.987, 7.072, 3.023], [2.0, 8.461, 3.039], [2.053, 9.821, 1.007], [7.983, 5.673, 5.024], [7.99, 7.053, 7.047], [1.999, 8.456, 7.029], [1.997, 9.879, 5.033], [3.996, 11.294, 1.029], [3.997, 1.415, 3.024], [5.985, 2.853, 3.033], [5.992, 4.24, 1.007], [3.997, 11.287, 5.015], [4.063, 1.35, 7.049], [5.985, 2.856, 7.036], [5.99, 4.258, 5.033], [4.006, 5.676, 1.02], [4.001, 7.066, 3.027], [5.992, 8.463, 3.041], [5.928, 9.81, 1.011], [4.006, 5.676, 5.023], [3.995, 7.046, 7.043], [5.99, 8.458, 7.029], [5.993, 9.873, 5.03], [7.981, 11.288, 9.072], [7.991, 1.462, 11.134], [2.007, 2.843, 11.092], [2.0, 4.292, 9.13], [7.989, 11.281, 13.069], [7.936, 1.409, 15.038], [2.021, 2.847, 15.106], [2.003, 4.305, 13.035], [7.981, 5.672, 9.076], [7.987, 7.072, 11.08], [2.0, 8.461, 11.095], [2.053, 9.821, 9.063], [7.983, 5.673, 13.08], [7.99, 7.053, 15.104], [1.999, 8.456, 15.086], [1.997, 9.879, 13.089], [3.996, 11.294, 9.085], [3.997, 1.415, 11.08], [5.985, 2.853, 11.089], [5.992, 4.24, 9.063], [3.997, 11.287, 13.071], [4.063, 1.35, 15.105], [5.985, 2.856, 15.092], [5.99, 4.258, 13.089], [4.006, 5.676, 9.076], [4.001, 7.066, 11.083], [5.992, 8.463, 11.097], [5.928, 9.81, 9.067], [4.006, 5.676, 13.079], [3.995, 7.046, 15.099], [5.99, 8.458, 15.085], [5.993, 9.873, 13.086], [0.0, 0.0, 17.111], [0.0, 1.413, 19.109], [1.998, 2.826, 19.109], [1.998, 4.238, 17.111], [0.0, 0.0, 21.107], [0.0, 1.413, 23.105], [1.998, 2.826, 23.105], [1.998, 4.238, 21.107], [0.0, 0.0, 25.103], [0.0, 1.413, 27.101], [1.998, 2.826, 27.101], [1.998, 4.238, 25.103], [0.0, 0.0, 29.099], [0.0, 1.413, 31.097], [1.998, 2.826, 31.097], [1.998, 4.238, 29.099], [0.0, 5.651, 17.111], [0.0, 7.064, 19.109], [1.998, 8.476, 19.109], [1.998, 9.889, 17.111], [0.0, 5.651, 21.107], [0.0, 7.064, 23.105], [1.998, 8.476, 23.105], [1.998, 9.889, 21.107], [0.0, 5.651, 25.103], [0.0, 7.064, 27.101], [1.998, 8.476, 27.101], [1.998, 9.889, 25.103], [0.0, 5.651, 29.099], [0.0, 7.064, 31.097], [1.998, 8.476, 31.097], [1.998, 9.889, 29.099], [3.996, 0.0, 17.111], [3.996, 1.413, 19.109], [5.994, 2.826, 19.109], [5.994, 4.238, 17.111], [3.996, 0.0, 21.107], [3.996, 1.413, 23.105], [5.994, 2.826, 23.105], [5.994, 4.238, 21.107], [3.996, 0.0, 25.103], [3.996, 1.413, 27.101], [5.994, 2.826, 27.101], [5.994, 4.238, 25.103], [3.996, 0.0, 29.099], [3.996, 1.413, 31.097], [5.994, 2.826, 31.097], [5.994, 4.238, 29.099], [3.996, 5.651, 17.111], [3.996, 7.064, 19.109], [5.994, 8.476, 19.109], [5.994, 9.889, 17.111], [3.996, 5.651, 21.107], [3.996, 7.064, 23.105], [5.994, 8.476, 23.105], [5.994, 9.889, 21.107], [3.996, 5.651, 25.103], [3.996, 7.064, 27.101], [5.994, 8.476, 27.101], [5.994, 9.889, 25.103], [3.996, 5.651, 29.099], [3.996, 7.064, 31.097], [5.994, 8.476, 31.097], [5.994, 9.889, 29.099]]}, "superlattice_after_relaxing": {"cell_A": [[7.992, 0.0, 0.0], [0.0, 11.302, 0.0], [0.0, 0.0, 32.096]], "symbols": ["Cd", "S", "Mg", "S", "Mg", "S", "Cd", "S", "Mg", "S", "Mg", "S", "Mg", "S", "Mg", "S", "Mg", "S", "Mg", "S", "Mg", "S", "Mg", "S", "Mg", "S", "Mg", "S", "Mg", "S", "Mg", "S", "Cd", "S", "Mg", "S", "Mg", "S", "Cd", "S", "Mg", "S", "Mg", "S", "Mg", "S", "Mg", "S", "Mg", "S", "Mg", "S", "Mg", "S", "Mg", "S", "Mg", "S", "Mg", "S", "Mg", "S", "Mg", "S", "Ga", "As", "Ga", "As", "Ga", "As", "Ga", "As", "Ga", "As", "Ga", "As", "Ga", "As", "Ga", "As", "Ga", "As", "Ga", "As", "Ga", "As", "Ga", "As", "Ga", "As", "Ga", "As", "Ga", "As", "Ga", "As", "Ga", "As", "Ga", "As", "Ga", "As", "Ga", "As", "Ga", "As", "Ga", "As", "Ga", "As", "Ga", "As", "Ga", "As", "Ga", "As", "Ga", "As", "Ga", "As", "Ga", "As", "Ga", "As", "Ga", "As", "Ga", "As"], "positions_A": [[7.993, 11.268, 0.966], [7.993, 1.312, 3.137], [2.007, 2.668, 3.002], [2.0, 4.108, 0.997], [7.988, 11.117, 5.046], [7.932, 1.252, 7.005], [2.015, 2.7, 7.017], [2.005, 4.153, 4.938], [7.992, 5.535, 1.05], [7.989, 6.913, 3.062], [1.999, 8.305, 3.023], [2.042, 9.721, 1.013], [7.979, 5.512, 5.056], [7.991, 6.905, 7.063], [2.003, 8.308, 7.028], [2.001, 9.719, 5.026], [3.995, 11.192, 1.056], [3.997, 1.259, 3.078], [5.986, 2.673, 3.035], [5.993, 4.106, 1.017], [4.003, 11.126, 5.053], [4.061, 1.203, 7.062], [5.983, 2.7, 7.036], [5.987, 4.097, 5.03], [3.996, 5.539, 1.047], [4.001, 6.913, 3.06], [5.995, 8.308, 3.007], [5.95, 9.727, 1.004], [4.009, 5.519, 5.051], [3.996, 6.894, 7.06], [5.988, 8.308, 7.024], [5.994, 9.706, 5.014], [7.984, 11.138, 9.103], [7.989, 1.308, 11.171], [2.009, 2.679, 11.063], [1.998, 4.135, 9.108], [7.992, 11.125, 13.111], [7.947, 1.24, 15.115], [1.998, 2.783, 15.148], [2.0, 4.146, 12.992], [7.979, 5.515, 9.078], [7.984, 6.912, 11.087], [2.003, 8.298, 11.06], [2.059, 9.673, 9.05], [7.982, 5.5, 13.088], [7.99, 6.938, 15.101], [1.996, 8.367, 15.061], [1.998, 9.729, 13.035], [3.999, 11.143, 9.083], [3.996, 1.254, 11.083], [5.98, 2.687, 11.057], [5.993, 4.086, 9.051], [3.995, 11.13, 13.08], [4.04, 1.238, 15.096], [5.994, 2.708, 15.057], [5.99, 4.094, 13.05], [4.007, 5.516, 9.082], [4.002, 6.898, 11.1], [5.987, 8.306, 11.064], [5.927, 9.661, 9.051], [4.003, 5.501, 13.103], [3.997, 6.943, 15.11], [5.994, 8.371, 15.065], [5.993, 9.729, 13.038], [-0.006, 0.054, 17.173], [-0.004, 1.581, 19.084], [1.998, 2.989, 19.134], [1.997, 4.399, 17.155], [0.001, 0.163, 21.089], [0.0, 1.573, 23.091], [1.998, 2.983, 23.123], [1.998, 4.394, 21.129], [-0.0, 0.157, 25.085], [0.0, 1.568, 27.079], [1.998, 2.982, 27.116], [1.998, 4.398, 25.118], [-0.0, 0.16, 29.073], [0.001, 1.574, 31.049], [2.022, 2.917, 31.026], [2.001, 4.419, 29.105], [-0.025, 5.742, 17.172], [-0.003, 7.242, 19.099], [1.998, 8.66, 19.1], [1.997, 9.989, 17.068], [0.0, 5.808, 21.093], [-0.0, 7.221, 23.096], [1.998, 8.635, 23.109], [1.998, 10.049, 21.112], [-0.0, 5.81, 25.098], [-0.0, 7.225, 27.095], [1.997, 8.64, 27.118], [1.997, 10.047, 25.111], [-0.0, 5.837, 29.108], [-0.001, 7.163, 31.142], [2.004, 8.531, 31.048], [2.002, 10.054, 29.129], [4.002, 0.054, 17.161], [3.999, 1.579, 19.079], [5.993, 3.006, 19.101], [5.993, 4.337, 17.065], [3.995, 0.163, 21.089], [3.995, 1.571, 23.096], [5.993, 2.984, 23.111], [5.993, 4.395, 21.112], [3.996, 0.157, 25.095], [3.996, 1.568, 27.095], [5.994, 2.982, 27.115], [5.994, 4.396, 25.112], [3.996, 0.178, 29.106], [3.995, 1.512, 31.14], [5.97, 2.916, 31.038], [5.991, 4.417, 29.11], [4.019, 5.742, 17.175], [3.998, 7.242, 19.101], [5.993, 8.659, 19.125], [5.995, 9.973, 17.088], [3.996, 5.808, 21.093], [3.996, 7.221, 23.093], [5.994, 8.634, 23.115], [5.994, 10.055, 21.125], [3.996, 5.81, 25.094], [3.996, 7.23, 27.084], [5.995, 8.639, 27.118], [5.994, 10.047, 25.114], [3.996, 5.836, 29.086], [3.996, 7.148, 31.125], [5.988, 8.531, 31.044], [5.99, 10.054, 29.126]]}, "run_times": ["r²SCAN+rVV10 relaxation of a strained layer in VASP, 2 runs (4 to 32 atoms): 31 to 1,123 s each on 16 vCPUs (AMD EPYC).", "r²SCAN and HSE06 levels of a strained layer in VASP, 2 runs (4 to 32 atoms): 118 to 992 s each on 16 vCPUs (AMD EPYC).", "r²SCAN levels of a strained layer, without and with spin–orbit coupling, in VASP, 2 runs (4 to 32 atoms): 30 to 469 s each on 16 vCPUs (AMD EPYC).", "r²SCAN relaxation of the superlattice in VASP (128 atoms): 2,314 s on 60 vCPUs (AMD EPYC)."]}